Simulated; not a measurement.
{"series": "Knocking Mg, kicked with any ligands of its own, off bare MgO(100), along the normal, after a modification (8 in the cell, or 5.7 per nm²)", "what_changes": "the modifier, and with it the site", "about": "These values are gathered from the members' own records, and the series may have further members that aren't given here. A pair of members is compared in the methods that have both. The methods disagree on it if two put it in opposite orders, each by more than any stated margin, and it's otherwise too close to tell if one is within that margin. Signs are counted likewise. A percentage is null where the mean size is within the margin. Agreement between methods doesn't show that they're right.", "quantities": [{"quantity": "the least kick that takes it off, in eV", "methods_and_checks": ["Molecular dynamics in r²SCAN in VASP, on few k-points, with each threshold found to within 3%. Where surfaces are compared, each has one site, chosen for its few bonds to the host, and beside a foreign atom if any is. It needn't be the easiest site. A group's atoms all get the same velocity, and the threshold for a recoil of just one of them could be quite different. A sample was searched again in other functionals. Three thresholds in r²SCAN were checked against electron-beam damage. A threshold's largest part is the energy to free an atom, which was checked by 24 elements' cohesive energies, without zero-point or spin–orbit terms. In r²SCAN those are a mean of 0.36 eV (6%) off, and the differences between elements 0.51 eV (25%), of which 94% have the right sign. The three thresholds meet the marks that were set beforehand, and those differences miss theirs, of 20%. Neither check has a surface of this sort, so it's unchecked."], "members": [{"member": "O replaced by 2 Cl: Mg from atom 94, with 6 bonds to Cl", "note": "It probably has to squeeze past another atom.", "r²SCAN": 11.2}, {"member": "O replaced by 2 F: Mg from atom 42, with 5 bonds to F and O", "r²SCAN": 13.1}]}, {"quantity": "the frozen removal energy, in eV", "methods_and_checks": ["In VASP, on few k-points. The energy to take the kicked atoms far away with every atom frozen, theirs and the slab's, as single points on the r²SCAN structure. The slab and the free atoms are each neutral, and each the lowest that a few starting spins led to. The other methods start from r²SCAN's electronic states, and only rVV10 has long-range dispersion. Nothing relaxes, so it's more than a desorption energy. It can't be measured."], "members": [{"member": "O replaced by 2 Cl: Mg from atom 94, with 6 bonds to Cl", "r²SCAN": 9.56, "r²SCAN+rVV10": 9.69, "PBEsol": 8.93, "RPBE": 8.09, "HSE06": 9.9}, {"member": "O replaced by 2 F: Mg from atom 42, with 5 bonds to F and O", "r²SCAN": 11.97, "r²SCAN+rVV10": 12.1, "PBEsol": 11.26, "RPBE": 10.08, "HSE06": 12.48}], "agreement": {"margin": 0.1, "all methods": {"on_each_member's_sign": {"agree": 2, "disagree": 0}, "on_each_pair's_order": {"agree": 1, "disagree": 0}}, "r²SCAN+rVV10 against r²SCAN": {"on_each_member's_sign": {"agree": 2, "disagree": 0}, "on_each_pair's_order": {"agree": 1, "disagree": 0}, "mean_difference": 0.13, "mean_absolute_difference_as_percent_of_the_mean_size": 1.2, "mean_absolute_difference_in_changes_between_members_as_percent_of_their_mean_size": 0.0}, "PBEsol against r²SCAN": {"on_each_member's_sign": {"agree": 2, "disagree": 0}, "on_each_pair's_order": {"agree": 1, "disagree": 0}, "mean_difference": -0.67, "mean_absolute_difference_as_percent_of_the_mean_size": 6.2, "mean_absolute_difference_in_changes_between_members_as_percent_of_their_mean_size": 3.3}, "RPBE against r²SCAN": {"on_each_member's_sign": {"agree": 2, "disagree": 0}, "on_each_pair's_order": {"agree": 1, "disagree": 0}, "mean_difference": -1.68, "mean_absolute_difference_as_percent_of_the_mean_size": 15.6, "mean_absolute_difference_in_changes_between_members_as_percent_of_their_mean_size": 17.4}, "HSE06 against r²SCAN": {"on_each_member's_sign": {"agree": 2, "disagree": 0}, "on_each_pair's_order": {"agree": 1, "disagree": 0}, "mean_difference": 0.425, "mean_absolute_difference_as_percent_of_the_mean_size": 3.9, "mean_absolute_difference_in_changes_between_members_as_percent_of_their_mean_size": 7.1}}}]}